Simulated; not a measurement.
{"series": "Guests making the same hops into vacancies of amorphous TiN, in which only the guest changes", "guest": "Ag", "host": "amorphous TiN", "what": "One Ag atom on a site of Ti, hopping into a vacancy of that site's element beside it. A real glass needn't diffuse by vacancies, which can close up, above all when it's warm.", "method": "Plane-wave PAW DFT in our DFT code, in neutral cells at the host's own lattice, with a Gaussian smearing of 0.1 eV and no vibrational terms. r²SCAN relaxed the atoms to about 0.025 eV/Å, and ran climbing-image elastic bands to 0.06, at the one k-point (¼, ¼, ¼) and without the program's default test that a top has only one unstable direction. Its energies are single points with a search for lower electronic states, on a shifted 2×2×2 mesh, with a smooth cutoff centred on 510 eV, and are extrapolated to no smearing. PBEsol and RPBE have the same structures, scaled to the host's volume in that functional, with no relaxation or search of their own, so a very low barrier can come out negative. They start from r²SCAN's state, or for a foreign guest from V to Ni afresh, with a moment on it.", "search": "The learned potential PET-MAD-S 1.6 tried 16 random vacancies, each with up to three of its nearest like atoms. 15 stayed open at both ends of a hop with a barrier, and each took its easiest such hop. r²SCAN ran 8 of them for the host's own atom, and these are among those that it confirmed. So they aren't a fair sample of all its sites, and probably favour that atom over a guest. A guest starts from that atom's band. The potential also relaxed three bowed paths for it, and r²SCAN ran the lowest that went another way, if that was about as low. Other neighbours' hops, and the vacancy's way back round the guest, weren't tried.", "definitions": "The substitution energy is that of exchanging a host atom for the guest, with both elements as reservoirs. It and the binding count from any lower state to which the host relaxed once its atom was put back (host_settled_by_eV). A vacancy's formation energy is against its own element too. The binding is positive where the guest makes the vacancy cheaper to form. The barrier is the path's top over its start. The activation over the host's own atom is the guest's barrier, less that atom's on the same hop and less the binding. An element's reference is its crystal, relaxed in each functional: face-centred cubic Ag; hexagonal close-packed Ti. A rate is (kT/h) exp(−barrier/kT), with that prefactor assumed, for a guest that is already at the start. It ignores the hop back, and so is no rate of diffusion. Neighbours lie within 0.45 Å of the sum of the two covalent radii. Charges and volumes are Bader's, and are null where the program warned of unstable basins at or beside the guest, and for Be, whose charges proved erratic. Moments are Hirshfeld's, and in a host that is otherwise no magnet a small one on the cell alone may be an artefact. atoms_near lists those within 3.6 Å of the guest, by their x, y and z from it in Å. band is at the one k-point, and gives each image's distance of the guest from its start in Å, and its energy in eV. Of the other bands, an unfinished one was usually stopped as too high, so its top is no saddle, and one to no well ends under 0.05 eV below its top. band's_warnings are the program's own codes. estimated_change_at_a_relaxed_volume_eV comes from the pressures and the bulk modulus, and isn't included in any value.", "lab_check": "This sort of host hasn't been checked. In metallic glasses, changes between guests in the main method's mean activation over the host's own atom missed those in measured activation energies of diffusion by 105% of their size.", "known_errors": "Sites differ, and one guest's barriers in one host scatter by a median 60% of their mean. A missed path leaves a barrier too high. Twice as many bowed paths from another seed moved 48 barriers by a mean of 0.000 eV (0.0% of their mean size). Going from the one k-point to the mesh moved 1309 barriers of voids and vacancies by a mean of 0.05 eV (5% of their mean size), and a 3×3×3 mesh then moved 16 voids' barriers by a mean of 0.02 eV (1% of their mean size). VASP's r²SCAN, on the same structures, differed from 23 barriers by a mean of 0.005 eV (0.5% of their mean size). The test of a top's order left 13 voids' barriers unchanged, 12 of them in metallic glasses. Three more, in trial cells of nitrides, gave no comparison, as the repeat found a lower start. No larger cell was tried.", "the_host": {"cells": "2 periodic cells with no surface, chosen from four or five for a low energy and no strong Bragg peak, though so small a cell can be partly ordered or demixed. Learned potentials quenched them from the melt (PET-MAD-S 1.6 at about 700 and 2000 K/ps), with springs to keep hot anions from pairing. The learned PET-MAD-S 1.6 annealed each briefly and kept whichever of 340 or more local disturbances, swaps of unlike atoms among them, lowered it, and r²SCAN relaxed it to about zero stress. Such a glass can still settle further, and a deposited film can be more porous, less pure or crystalline.", "atoms_in_a_cell": {"N": 60, "Ti": 60}, "in_r²SCAN_without_spin": {"density_g_cm3": 4.77, "one_cell's_rough_bulk_modulus_GPa": 200, "states_at_the_Fermi_level_per_eV_and_atom": 0.4, "mean_Bader_charges_e": {"N": -1.73, "Ti": 1.73}}}, "over_the_hops": {"on_Ti_sites": {"substitution_energy_eV": {"count": 4, "mean": {"r²SCAN": 4.22, "PBEsol": 4.36, "RPBE": 3.96}, "r²SCAN's_range": [3.74, 4.87], "r²SCAN's_standard_error": 0.25, "methods'_agreement_beyond_0.05_eV": {"on_each_member's_sign": {"agree": 4, "disagree": 0}, "on_each_pair's_order": {"agree": 6, "disagree": 0}}}, "binding_to_the_vacancy_eV": {"count": 2, "mean": {"r²SCAN": -0.43, "PBEsol": -0.37, "RPBE": -0.35}, "r²SCAN's_range": [-0.48, -0.37], "r²SCAN's_standard_error": 0.06, "methods'_agreement_beyond_0.05_eV": {"on_each_member's_sign": {"agree": 2, "disagree": 0}, "on_each_pair's_order": {"agree": 0, "disagree": 0, "too_close_to_tell": 1}}}, "barrier_eV": {"count": 1, "mean": {"RPBE": 0.47}, "methods'_agreement_beyond_0.05_eV": {"on_each_member's_sign": {"agree": 1, "disagree": 0}}}, "activation_over_the_host's_own_atom_eV": {"count": 1, "mean": {"PBEsol": -0.31, "RPBE": -0.23}, "methods'_agreement_beyond_0.05_eV": {"on_each_member's_sign": {"agree": 1, "disagree": 0}}}}}, "hops": [{"hop": 1, "cell": 1, "between_sites_of": "Ti", "no_barrier": "The guest hardly rests at its start, as its path rises by under 0.05 eV, on the band or in the single points.", "no_binding": "The pair falls from its start with hardly any barrier, so that is no resting place.", "doubts": ["At the start, the guest lies over 1 Å from its place in the hop of the host's own atom."], "substitution_energy_eV": {"r²SCAN": 4.29, "PBEsol": 4.43, "RPBE": 4.03}, "barrier_of_the_host's_own_atom_eV": {"r²SCAN": 0.94, "PBEsol": 0.95, "RPBE": 0.81}, "in_r²SCAN": {"with_no_vacancy": {"distance_from_the_site_Å": 0.3, "neighbours": {"N": {"count": 4, "shortest_Å": 2.16, "mean_Å": 2.32}, "Ti": {"count": 8, "shortest_Å": 2.7, "mean_Å": 3.0}}, "charge_e": 0.43, "volume_Å³": 15.5, "moment_μB": 0.0}, "at_the_start": {"neighbours": {"N": {"count": 4, "shortest_Å": 2.21, "mean_Å": 2.33}, "Ti": {"count": 7, "shortest_Å": 2.7, "mean_Å": 3.04}}, "charge_e": 0.45, "volume_Å³": 17.0, "moment_μB": 0.0, "atoms_near": "N -1.25 1.78 -0.38; N 0.49 -1.41 -1.69; N 0.82 -1.53 1.61; N 2.46 0.33 -0.18; Ti -2.50 0.69 0.78; Ti 2.16 -1.70 -0.05; N -1.09 0.73 2.47; Ti -0.39 2.39 1.44; Ti 1.68 0.13 -2.28; N -2.85 -1.03 0.09; Ti -0.16 3.02 -1.38; Ti -0.36 -1.11 3.12; N 1.49 2.12 -2.11; Ti 2.52 2.42 0.02; Ti -0.51 -3.22 -1.37"}}}, {"hop": 2, "cell": 1, "between_sites_of": "Ti", "no_barrier": "From both sites the guest relaxed to within 1 Å of one place, so it makes no hop between them.", "no_binding": "The guest's places with and without the vacancy are 1.4 Å apart, so the difference between two sites might count as binding.", "doubts": ["At the start, the guest lies over 1 Å from its place in the hop of the host's own atom."], "substitution_energy_eV": {"r²SCAN": 3.96, "PBEsol": 4.1, "RPBE": 3.65}, "barrier_of_the_host's_own_atom_eV": {"r²SCAN": 1.05, "PBEsol": 1.15, "RPBE": 0.8}, "vacancy's_formation_energy_with_no_guest_eV": {"r²SCAN": 2.95, "PBEsol": 3.41, "RPBE": 2.58}, "in_r²SCAN": {"with_no_vacancy": {"distance_from_the_site_Å": 0.3, "neighbours": {"N": {"count": 4, "shortest_Å": 2.17, "mean_Å": 2.34}, "Ti": {"count": 9, "shortest_Å": 2.85, "mean_Å": 3.04}}, "charge_e": 0.26, "volume_Å³": 17.0, "moment_μB": 0.0}, "at_the_start": {"neighbours": {"N": {"count": 3, "shortest_Å": 2.16, "mean_Å": 2.24}, "Ti": {"count": 6, "shortest_Å": 2.87, "mean_Å": 3.15}}, "charge_e": 0.43, "volume_Å³": 19.0, "moment_μB": 0.0, "atoms_near": "N -1.14 1.05 1.50; N 2.06 0.72 -0.25; N 0.44 -2.00 -1.20; N -0.67 0.76 -2.64; N -1.55 -2.10 1.13; Ti 1.01 -0.54 -2.63; Ti -2.37 -0.37 1.64; Ti -2.36 0.38 -1.78; Ti -0.01 0.75 3.13; N 1.32 -2.33 2.02; Ti 0.16 -3.40 0.40; Ti -1.27 -2.57 -1.99"}}}, {"hop": 3, "cell": 2, "between_sites_of": "Ti", "no_barrier": "From both sites the guest relaxed to within 1 Å of one place, so it makes no hop between them.", "substitution_energy_eV": {"r²SCAN": 4.87, "PBEsol": 5.04, "RPBE": 4.58}, "binding_to_the_vacancy_eV": {"r²SCAN": -0.48, "PBEsol": -0.41, "RPBE": -0.35}, "barrier_of_the_host's_own_atom_eV": {"r²SCAN": 2.2, "PBEsol": 2.25, "RPBE": 1.92}, "vacancy's_formation_energy_with_no_guest_eV": {"r²SCAN": 2.98, "PBEsol": 3.53, "RPBE": 2.64}, "in_r²SCAN": {"with_no_vacancy": {"distance_from_the_site_Å": 0.2, "neighbours": {"N": {"count": 5, "shortest_Å": 2.09, "mean_Å": 2.3}, "Ti": {"count": 10, "shortest_Å": 2.69, "mean_Å": 3.1}}, "charge_e": 0.43, "volume_Å³": 15.5, "moment_μB": 0.0, "cell's_moment_μB": 0.2}, "at_the_start": {"neighbours": {"N": {"count": 5, "shortest_Å": 2.19, "mean_Å": 2.3}, "Ti": {"count": 10, "shortest_Å": 3.05, "mean_Å": 3.23}}, "charge_e": 0.55, "volume_Å³": 16.3, "moment_μB": 0.0, "atoms_near": "N -0.69 1.33 1.60; N 0.61 -2.02 0.62; N 1.68 1.26 -0.87; N -2.08 -1.16 -0.02; N -0.60 0.32 -2.36; Ti -0.21 2.96 0.70; Ti 2.33 -1.54 1.24; Ti 2.61 1.33 0.91; Ti 0.03 2.24 -2.15; Ti -1.27 -2.86 0.38; Ti 1.24 -2.75 -1.15; N -0.61 -2.54 -1.98; Ti 0.64 1.27 3.01; Ti 0.08 -1.18 -3.23; Ti 2.96 -0.03 -1.76; Ti -2.54 1.40 1.92; Ti -2.65 -1.34 -1.89"}}}, {"hop": 4, "cell": 2, "between_sites_of": "Ti", "barrier_eV": {"RPBE": 0.47}, "end_over_start_eV": {"r²SCAN": -0.26, "PBEsol": -0.19, "RPBE": -0.32}, "substitution_energy_eV": {"r²SCAN": 3.74, "PBEsol": 3.87, "RPBE": 3.56}, "binding_to_the_vacancy_eV": {"r²SCAN": -0.37, "PBEsol": -0.33, "RPBE": -0.35}, "activation_over_the_host's_own_atom_eV": {"PBEsol": -0.31, "RPBE": -0.23}, "barrier_of_the_host's_own_atom_eV": {"r²SCAN": 1.16, "PBEsol": 1.21, "RPBE": 1.05}, "vacancy's_formation_energy_with_no_guest_eV": {"r²SCAN": 2.35, "PBEsol": 2.69, "RPBE": 1.91}, "log10_of_the_hop's_rate_per_s": {"100 °C": {"r²SCAN": 5.1, "PBEsol": 5.2, "RPBE": 6.5, "spread": 1.4}, "400 °C": {"r²SCAN": 8.8, "PBEsol": 8.9, "RPBE": 9.6, "spread": 0.8}}, "host_settled_by_eV": {"r²SCAN": 0.24}, "in_r²SCAN": {"with_no_vacancy": {"distance_from_the_site_Å": 0.4, "neighbours": {"N": {"count": 4, "shortest_Å": 2.19, "mean_Å": 2.33}, "Ti": {"count": 8, "shortest_Å": 2.8, "mean_Å": 3.05}}, "charge_e": 0.34, "volume_Å³": 18.0, "moment_μB": 0.0}, "at_the_start": {"neighbours": {"N": {"count": 4, "shortest_Å": 2.15, "mean_Å": 2.23}, "Ti": {"count": 7, "shortest_Å": 2.73, "mean_Å": 3.0}}, "charge_e": 0.4, "volume_Å³": 18.1, "moment_μB": 0.0, "cell's_moment_μB": 0.9}, "at_the_top": {"neighbours": {"N": {"count": 3, "shortest_Å": 1.96, "mean_Å": 2.16}, "Ti": {"count": 8, "shortest_Å": 2.88, "mean_Å": 3.25}}, "charge_e": 0.43, "volume_Å³": 19.5, "moment_μB": 0.0, "cell's_moment_μB": 0.7, "atoms_near": "N -0.30 -1.68 -0.96; N -0.08 1.70 0.98; N 2.54 -0.33 -0.24; Ti -2.23 -1.82 -0.22; Ti -0.43 1.10 2.75; N 0.90 1.00 -2.82; N 0.07 -0.70 3.07; Ti 2.46 1.08 -1.69; N -1.84 -0.32 -2.60; Ti 1.51 2.68 1.30; Ti 0.08 -3.36 -0.20; Ti -1.38 3.05 0.52; Ti 0.09 2.72 -2.08; Ti 2.53 -1.85 -1.48; Ti -0.63 -2.02 -2.82"}, "moving_most_across_the_top": "the guest", "at_the_end": {"neighbours": {"N": {"count": 3, "shortest_Å": 2.12, "mean_Å": 2.24}, "Ti": {"count": 7, "shortest_Å": 2.58, "mean_Å": 3.01}}, "charge_e": 0.06, "volume_Å³": 18.6, "moment_μB": 0.0}, "jump_Å": 2.39, "neighbours_left_behind": 7, "other_atoms_that_moved_over_1_Å": [], "band": [[0.0, 0.0], [0.1, 0.19], [0.2, 0.2], [0.4, 0.26], [0.7, 0.47], [1.2, 0.54], [1.2, 0.32], [1.5, 0.19], [2.0, -0.04], [2.4, -0.31]], "other_bands'_tops_eV": ["0.54"], "moved_with_spin": false, "rise_in_the_cell's_pressure_from_start_to_top_GPa": 0.35, "estimated_change_at_a_relaxed_volume_eV": {"barrier": -0.02}}}], "run_times": ["r²SCAN relaxations and elastic bands in our DFT code, for a hop into a vacancy, 8 runs (119 atoms): 13 to 43 s each on one H200.", "searches for lower electronic states, and single points in r²SCAN, PBEsol and RPBE, in our DFT code, 15 runs (119 to 120 atoms): 30 to 145 s each on one H200.", "a search for paths on the learned potential PET-MAD-S 1.6, 4 runs (119 atoms): 70 to 858 s each on 4 vCPUs (AMD EPYC).", "r²SCAN relaxations in our DFT code, of a guest on the host's site, 4 runs (120 atoms): 128 to 186 s each on 8 vCPUs (AMD EPYC).", "r²SCAN relaxation of an element's crystal in our DFT code, 2 runs (1 to 2 atoms): 8 to 12 s each on 8 vCPUs (AMD EPYC).", "PBEsol relaxation of an element's crystal in our DFT code, 2 runs (1 to 2 atoms): 6 to 8 s each on 8 vCPUs (AMD EPYC).", "RPBE relaxation of an element's crystal in our DFT code, 2 runs (1 to 2 atoms): 7 to 8 s each on 8 vCPUs (AMD EPYC)."]}